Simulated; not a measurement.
{"formula": "Ba2Lu2O5", "space_group": "P4/mmm", "property": "band gap", "method": {"name": "HSE06, without phonons or spin–orbit coupling, but for the values that name the coupling", "program": "dft", "known_error": "In our tests on 150 semiconductors to which it gave 1 to 4 eV, HSE06 missed the measured gap by 0.3 eV on average, and was up to about 1 eV too narrow in ionic ones."}, "notes": ["The change that spin–orbit coupling makes to the gap is from HSE06 made self-consistent with it."], "caution": "The crystal's structure or ground state is in some doubt; see the notes after the results.", "values": {"band_gap_eV": 3.43, "gap_type": "direct", "valence_top_at": "M", "conduction_bottom_at": "M", "least_direct_gap_eV": 3.43, "band_gap_with_spin_orbit_eV": 3.43, "least_direct_gap_with_spin_orbit_eV": 3.43}, "structure": {"cell": {"a": 4.307, "c": 8.331}, "sites": [["Ba", "1a", 0, 0, 0], ["Ba", "1b", 0, 0, 0.5], ["Lu", "2h", 0.5, 0.5, 0.2465], ["O", "1c", 0.5, 0.5, 0], ["O", "4i", 0, 0.5, 0.2869]], "relaxed_in": "r²SCAN", "starting_structure": "a calculated one from the Open Quantum Materials Database"}, "ground_state": {"method": "r²SCAN", "program": "dft", "energy_above_hull_meV_per_atom": 68, "band_gap_eV": 2.36, "magnetic_order": "none"}, "notes_on_the_results": {"notes": ["The remaining notes are on the crystal's structure and ground state.", "Another structure of this formula, one built by analogy in space group Pbam, lies 38 meV per atom below the crystal."]}, "run_times": {"this_property": ["HSE06 single point (9 atoms, 64 k-points): 13 s on 16 vCPUs (AMD EPYC).", "r²SCAN+SOC single point with band energies (9 atoms, 75 k-points, with a search for the band edges over many further k-points): 10 s on 16 vCPUs (AMD EPYC).", "HSE06+SOC single point (9 atoms, 64 k-points): 89 s on 16 vCPUs (AMD EPYC).", "Together these used 30 vCPU-minutes."]}}